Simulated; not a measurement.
{"formula": "TaV2W2", "space_group": "R-3m", "property": "plasma frequency and Fermi velocity", "method": {"name": "r²SCAN", "program": "The DFT code and BoltzTraP2 26.3.1", "known_error": "In our tests on 28 metals, its plasma frequencies missed the measured ones by 13% in the median and were mostly too high, most of all in the magnets Fe and FeSn, at 1.7 and 2.6 times the measured."}, "notes": ["BoltzTraP2 interpolated the bands from 2000 irreducible k-points. The sums over the Fermi surface are at 300 K, without spin–orbit coupling. The plasma frequency is Drude's, unscreened. All electrons are taken to have one mean free path λ, which isn't calculated. Correlations that make electrons heavier are left out."], "structure": {"cell": {"a": 4.398, "c": 13.694}, "sites": [["Ta", "3a", 0, 0, 0], ["V", "6c", 0, 0, 0.204], ["W", "6c", 0, 0, 0.4038]], "relaxed_in": "r²SCAN", "starting_structure": "a calculated one from the Alexandria database"}, "values": {"plasma_frequency_eV": 5.39, "rms_fermi_velocity_1e5_m_per_s": 4.0, "resistivity_times_mean_free_path_1e-16_ohm_m2": 7.68, "lowest_plasma_frequency_eV": 5.38, "highest_plasma_frequency_eV": 5.41, "resistivity_times_mean_free_path_along_best_axis_1e-16_ohm_m2": 7.65, "resistivity_times_mean_free_path_along_worst_axis_1e-16_ohm_m2": 7.75}, "ground_state": {"method": "r²SCAN", "program": "dft", "energy_above_hull_meV_per_atom": 95, "magnetic_order": "none"}, "notes_on_the_results": {"notes": ["The plasma frequency is 5.38 eV in the ab plane and 5.41 along c, with a root mean square of 5.39. On their own k-mesh, these sums have 1.06 states per eV and atom at the Fermi level.", "The resistivity times λ is 7.65 × 10⁻¹⁶ Ω m² in the ab plane and 7.75 along c, with a harmonic mean of 7.68."]}, "run_times": {"this_property": ["r²SCAN single point with band energies, 5 runs (5 atoms, 675 k-points): from 15 s (bands at 280 k-points) to 29 s (bands at 320 k-points) on 4 vCPUs (Intel Xeon), summing to 1.7 min.", "r²SCAN single point with band energies, 2 runs (5 atoms, 675 k-points): 7 s (bands at 786 k-points) and 11 s (bands at 2,000 k-points) on 16 vCPUs (AMD EPYC).", "BoltzTraP2, band interpolation and Boltzmann transport, 4 runs (5 atoms, 5 bands): from 8 s (146 irreducible k-points) to 27 s (2,000 irreducible k-points) on 4 vCPUs (AMD EPYC), summing to 52 s.", "Together these used 15 vCPU-minutes."]}}